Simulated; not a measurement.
{"formula": "La11Rh4In9", "space_group": "Cmmm", "property": "electric field gradients and quadrupole couplings", "method": {"name": "r²SCAN", "program": "dft", "known_error": "In our tests on 74 crystals, 83 quadrupole couplings of various elements lay typically 10% from the measured ones, and within 25% four times in five, though small ones can be far off."}, "notes": ["The gradients are for atoms at rest. Vzz is the tensor's principal value of largest size. A coupling is the size of eQVzz/h, for the isotope's tabulated quadrupole moment Q (Stone, IAEA, INDC(NDS)-0833, 2021). A site's number counts its element's sites in the structure's order.", "Spin–orbit coupling is left out, which can move the gradients at and beside In. In our tests it moved some heavy elements' by next to nothing, and Bi's in Bi₂Se₃ by over half."], "caution": "Some of these results are doubtful; see the notes after them.", "structure": {"cell": {"a": 15.169, "b": 22.534, "c": 3.909}, "sites": [["La", "2a", 0, 0, 0], ["La", "4g", 0.3137, 0, 0], ["La", "4i", 0, 0.1614, 0], ["La", "4i", 0, 0.3754, 0], ["La", "8p", 0.2478, 0.1697, 0], ["Rh", "8q", 0.1584, 0.3956, 0.5], ["In", "2c", 0.5, 0, 0.5], ["In", "8q", 0.0994, 0.2655, 0.5], ["In", "8q", 0.1512, 0.0682, 0.5]], "relaxed_in": "r²SCAN", "starting_structure": "a calculated one from the Alexandria database"}, "values": {"sites": {"La1": {"Vzz_1e21_V_per_m2": 16.2, "asymmetry": 0.03, "isotope": "139La", "quadrupole_coupling_size_MHz": 80.8, "highest_NQR_line_MHz": 17.3}, "La2": {"Vzz_1e21_V_per_m2": -5.01, "asymmetry": 0.65, "isotope": "139La", "quadrupole_coupling_size_MHz": 25.0, "highest_NQR_line_MHz": 5.12}, "La3": {"Vzz_1e21_V_per_m2": 6.17, "asymmetry": 0.71, "isotope": "139La", "quadrupole_coupling_size_MHz": 30.7, "highest_NQR_line_MHz": 6.23}, "La4": {"Vzz_1e21_V_per_m2": 5.0, "asymmetry": 0.95, "isotope": "139La", "quadrupole_coupling_size_MHz": 24.9, "highest_NQR_line_MHz": 4.82}, "La5": {"Vzz_1e21_V_per_m2": -6.94, "asymmetry": 0.68, "isotope": "139La", "quadrupole_coupling_size_MHz": 34.6, "highest_NQR_line_MHz": 7.05}, "Rh": {"Vzz_1e21_V_per_m2": 16.0, "asymmetry": 0.62}, "In1": {"Vzz_1e21_V_per_m2": -3.29, "asymmetry": 0.84, "Vzz_axis": "along a", "isotope": "115In", "quadrupole_coupling_size_MHz": 61.4, "highest_NQR_line_MHz": 9.62}, "In2": {"Vzz_1e21_V_per_m2": 7.96, "asymmetry": 0.47, "Vzz_axis": "along c", "isotope": "115In", "quadrupole_coupling_size_MHz": 149, "highest_NQR_line_MHz": 24.3}, "In3": {"Vzz_1e21_V_per_m2": 7.6, "asymmetry": 0.81, "Vzz_axis": "along c", "isotope": "115In", "quadrupole_coupling_size_MHz": 142, "highest_NQR_line_MHz": 22.3}}}, "ground_state": {"method": "r²SCAN", "program": "dft", "energy_above_hull_meV_per_atom": 0, "magnetic_order": "none"}, "notes_on_the_results": {"notes": ["By Löwdin's projections, In1's p orbital along the axis of Vzz holds 0.79 electrons, and the two across it 0.73 each on average; In2's p orbital along the axis of Vzz holds 0.68 electrons, and the two across it 0.77 each on average; In3's p orbital along the axis of Vzz holds 0.68 electrons, and the two across it 0.77 each on average. These counts move charge from anions to cations, so they compare only between sites with like neighbours, and to about 0.03 electron. In our tests an imbalance of under 0.2 electron followed the gradient poorly.", "At La1, La2, La3, La4, La5 and Rh, a coarser mesh of k-points may change the gradient by up to a quarter, or by 0.04 × 10²¹ V/m² where it is small.", "Where the asymmetry is near 1, Vzz's sign and axis say little."]}, "run_times": {"this_property": ["r²SCAN single point with electric field gradients, 2 runs (24 atoms): 20 s (264 k-points) and 73 s (168 k-points) on 16 vCPUs.", "r²SCAN single point (24 atoms, 168 k-points): 59 s on 16 vCPUs (Intel Xeon).", "Together these used 41 vCPU-minutes."]}}